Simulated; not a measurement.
{"formula": "Hg2ReF6", "space_group": "P-31m", "property": "magnetic ground state among collinear orders", "method": {"name": "r²SCAN+rVV10", "program": "dft", "known_error": "On oxides and halides that come out as metals without a U in our tests, it told rightly whether a magnet has a net moment or is an antiferromagnet in 25 of 44, and gave moments to 32 of 38 that have no magnetic order. Its competing phases and elements may have used any of our builds. Put on one zero, their energies agreed within 0.13 meV per atom in nine of ten, but about one magnetic run in fifty ended in another state."}, "notes": ["The moments are spins alone, and a site's is that within a sphere whose radius is about 0.4 of its atom's shortest bond. That holds only a third to three quarters of a 4d or 5d ion's spin.", "The values with spin–orbit coupling rest on a further run, with no atom moved and the spins started along c. All the others leave it out.", "Without a U, r²SCAN+rVV10 can turn an insulating oxide or halide with moments into a metal.", "The magnetic orders were compared without spin–orbit coupling, which is strong on Re, and can change which is lowest.", "r²SCAN+rVV10 can give a metal moments that are too large, or that the real one lacks, and can choose the wrong order."], "caution": "Some of these results are doubtful; see the notes after them.", "values": {"magnetic_order": "antiferromagnetic", "kind_of_order_is_decided_in_this_method": false, "net_moment_μB_per_formula_unit": 0.0, "site_moments_μB": {"Re": [0.79, -0.79], "F": [0.08, -0.08, 0.04, -0.04]}, "with_spin_orbit": {"sizes_of_spin_moments_μB": {"Re": 0.76}}, "without_it_on_the_same_k_points": {"sizes_of_spin_moments_μB": {"Re": 0.8}}, "list_of_orders": [{"order": "parallel spins", "energy_meV_per_magnetic_atom": 0}, {"order": "spins opposed in 2/3 of the Re–Re pairs at 4.88 Å and none at 7.17 Å", "energy_meV_per_magnetic_atom": 4.3}, {"order": "the ground state's order (spins opposed in 2/3 of the Re–Re pairs at 4.88 Å and all at 7.17 Å)", "energy_meV_per_magnetic_atom": 4.6}, {"order": "spins opposed in none of the Re–Re pairs at 4.88 Å and all at 7.17 Å", "energy_meV_per_magnetic_atom": 6.6}]}, "structure": {"cell": {"a": 4.874, "c": 7.149}, "sites": [["Hg", "2c", "1/3", "2/3", 0], ["Re", "1b", 0, 0, 0.5], ["F", "6k", 0.3088, 0, 0.3431]], "relaxed_in": "r²SCAN+rVV10", "starting_structure": "a calculated one from the Alexandria database"}, "ground_state": {"method": "r²SCAN+rVV10", "program": "dft", "energy_above_hull_meV_per_atom": 20}, "notes_on_the_results": {"notes": ["By their coarse meshes of k-points, the list's energies can be several meV off.", "The crystal lies 20 meV per atom above another structure of this formula, one from our own calculations in space group C2/m.", "The magnetic order is undecided, since the lowest states are too close to rank with confidence. One of them has a net moment of 1.7 μB per formula unit, and the values are for another. Spins are opposed in 2/3 of the Re–Re pairs at 4.87 Å. The spins form alternating (101) layers, 3.6 Å apart.", "This is the lowest state found from seven collinear starts. The list's distances and energies, per Re, are from rougher runs with fewer k-points, on the structure relaxed from parallel spins. With the two compared states relaxed and with the full k-points, this state lies 2.8 meV per Re below parallel spins. The list leaves out the state without moments, which lies at +693.", "In its magnetic order, a distortion strains the crystal by up to 0.8% and shifts atoms by up to 0.08 Å, which is averaged out in the structure that is given. Before that averaging, Re has 6 F (4 at 1.86 and 2 at 1.91 Å)."]}}